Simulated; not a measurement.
{"material": "amorphous Hf₇₅Sr₁₉Al₆ oxynitride with 28% N", "nominal_atomic_percent": {"Al": 2.34, "Hf": 29.28, "N": 17.07, "O": 43.89, "Sr": 7.42}, "how_its_cells_were_made": "The learned potential PET-MAD-S 1.6 cooled 6 melts of about 102 atoms (starting temperature 4400 to 4500 K) at 98 to 99 K/ps, with its pressure corrected to DFT's, to 45% of their starting temperature, and then to 300 K in a few ps. VASP, in r²SCAN+rVV10 without spin, then relaxed each glass's atoms and volume at 0 K. Springs kept the hot anions from pairing. So fast a quench leaves more disorder than a real glass has, and the composition may really crystallise or unmix.", "cells": 6, "density": {"method": "The volume that VASP's r²SCAN+rVV10 gave after the learned potential's quench.", "known_error": "It was 4% from the measured density (root mean square) in 45 oxide glasses and dense films.", "g_per_cm3": 8.25}, "thermal_conductivity": {"method": "Calculated by the harmonic theory of Allen and Feldman, in r²SCAN+rVV10 without spin, by our plane-wave PAW DFT code. That relaxed each cell's atoms again at its volume, to 0.003 eV/Å, and found its force constants by perturbation theory, at 500 eV and Γ. They were interpolated to 4×4×4 wavevectors, with the long-ranged forces of the Born charges. A mode's diffusivity sums its couplings to the others by the heat flux, and we gave that sum's delta function a Gaussian's standard deviation of 0.97 to 1.1 meV, which is four spacings of the lower half of the modes. The modes have Bose–Einstein statistics, and the structure is frozen at every temperature. Anharmonicity, the long free paths of sound waves, any electrons' heat and a film's interfaces are left out.", "known_error": "It usually reads low, and it failed its check on films. For about 55 bulk oxide glasses at room temperature, it gave a median 0.8 of the measured value, and 0.65 to 1.1 for eight in ten. About a quarter of those were measured as diffusivities, which we multiplied by our own heat capacities. For 19 oxide and nitride films the median was 0.8 too, but that range was 0.5 to 1.6, and it predicted the changes between one laboratory's films no better than assuming none. In–Zn and In–Ga–Zn oxides read 0.45 to 0.75, and no oxide of Hf or Zr could be checked. Other temperatures are nearly unchecked, and the cold values can be much lower still, as Si₃N₄'s was at 100 K.", "numerical_tests": "In tests on three to fourteen oxide cells each, other k-points, a higher cutoff or HSE06 moved the value at 300 K by under 2%. Twice the atoms moved Al₂O₃'s by 2%, and SiO₂'s by −1 ± 8%. VASP's force constants, with our own sum, agreed within 3% in two cells.", "at_300_k_w_per_m_k": 0.702, "its_standard_error_over_the_cells": 0.02, "by_cell_at_300_k_w_per_m_k": {"1": 0.716, "2": 0.735, "3": 0.687, "4": 0.638, "5": 0.738, "6": 0.697}, "thermal_diffusivity_at_300_k_mm2_per_s": 0.305, "by_temperature_w_per_m_k": {"100 K": 0.373, "150 K": 0.494, "200 K": 0.586, "250 K": 0.653, "300 K": 0.702, "400 K": 0.763, "500 K": 0.797, "600 K": 0.818}}, "minimum_thermal_conductivity": {"method": "Cahill and Pohl's formula, for comparison, with the speeds of sound from Voigt's averages of VASP's r²SCAN+rVV10 elastic constants. For those a learned potential proposed how the ions follow a strain.", "known_error": "For about 75 oxides and nitrides, the value at 300 K was a median 1.0 times the measured one, and 0.7 to 1.6 for eight in ten. Such cells' Young's moduli average about a fifth under the measured ones, so the speeds are probably a tenth low.", "longitudinal_and_transverse_speeds_km_per_s": [4.61, 2.41], "at_300_k_w_per_m_k": 0.83, "at_high_temperature_w_per_m_k": 0.91}, "thermodynamics": {"method": "Our harmonic sums over the same r²SCAN+rVV10 modes of our DFT code, at constant volume.", "known_error": "They weren't checked against measurements. They leave out anharmonicity, expansion, the glass transition and the configurational entropy.", "heat_capacity_j_per_g_k": {"100 K": 0.126, "150 K": 0.181, "200 K": 0.223, "250 K": 0.255, "300 K": 0.279, "400 K": 0.309, "500 K": 0.326, "600 K": 0.336}, "vibrational_entropy_at_300_k_j_per_k_and_mole_of_atoms": 21.6, "zero_point_energy_mev_per_atom": 65.4}, "vibrations": {"method": "Our sums over the same harmonic r²SCAN+rVV10 modes and Allen–Feldman diffusivities of our DFT code, with the cells pooled. A participation ratio is 1 where all atoms share a mode's energy equally.", "known_error": "They weren't checked against measurements. In four cells of various glasses, VASP's wavenumbers agreed within about 5 cm⁻¹ (root mean square). So small a cell describes the lowest band poorly, and overstates a localised mode's participation ratio.", "columns": ["per cent of the modes", "their mean diffusivity in mm²/s", "per cent of the conductivity at 300 K", "their mean participation ratio at Γ", "per cent of the infrared intensity at Γ, by the Born charges of every cell"], "by_wavenumber_per_cm": {"0 to 50": [2.4, 0.683, 6.9, 0.15, 0.2], "50 to 100": [9.7, 0.444, 18.2, 0.25, 1.0], "100 to 150": [12.0, 0.357, 17.8, 0.27, 1.6], "150 to 200": [9.5, 0.292, 11.1, 0.31, 2.5], "200 to 250": [7.8, 0.198, 6.0, 0.31, 5.6], "250 to 300": [6.1, 0.208, 4.7, 0.27, 9.2], "300 to 350": [6.0, 0.252, 5.3, 0.27, 12.3], "350 to 400": [6.3, 0.282, 5.8, 0.28, 13.3], "400 to 450": [6.3, 0.289, 5.6, 0.28, 11.1], "450 to 500": [6.6, 0.271, 5.0, 0.27, 10.4], "500 to 550": [6.2, 0.268, 4.3, 0.26, 10.9], "550 to 600": [5.5, 0.246, 3.2, 0.25, 7.5], "600 to 650": [4.1, 0.267, 2.3, 0.23, 5.0], "650 to 700": [3.0, 0.268, 1.5, 0.23, 2.6], "700 to 750": [3.1, 0.236, 1.3, 0.2, 2.3], "750 to 800": [2.5, 0.171, 0.7, 0.12, 2.2], "800 to 850": [2.1, 0.123, 0.3, 0.09, 1.7], "850 to 900": [0.7, 0.067, 0.1, 0.04, 0.7], "900 to 950": [0.1, 0.021, 0.0, 0.02, 0.1]}}, "dielectric_response": {"method": "Perturbation theory in r²SCAN+rVV10 by our DFT code, on a shifted 2×2×2 mesh, with the ions' part from the harmonic modes at Γ. One soft mode can dominate that part in a cell, so these are medians over every cell.", "known_error": "These weren't themselves checked against measurements. In 356 oxide cells both constants were a median 2% above those of a method in VASP, whose static constant erred by about 25% against measured oxides. That one was 1.6 to 1.8 times too high for five of nine films with much La or Zr, and only 0.4 to 0.6 of the four highest measured constants, those of Nb₂O₅, SrTa₂O₆, LaLuO₃ and a bismuth borate.", "electronic_dielectric_constant": 4.67, "static_dielectric_constant": 19.4, "mean_born_charges_e": {"Al": 2.77, "Hf": 4.64, "N": -3.06, "O": -2.51, "Sr": 2.65}}, "run_times": ["r²SCAN+rVV10 relaxation, perturbation theory with a field and Allen–Feldman sums in our DFT code, 6 runs (100 to 105 atoms): 879 to 1,263 s each on 16 vCPUs (AMD EPYC)."]}